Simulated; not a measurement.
{"formula": "CaTiF6", "space_group": "Fm-3m", "property": "shifts of the vibrations at Γ with pressure", "method": {"name": "harmonic modes at Γ, from force constants by perturbation theory in r²SCAN, in cells with 2% less and more volume, with the shape and atoms relaxed", "program": "The DFT code, with our own scripts for the modes and their slopes", "known_error": "In our tests on 14 insulators without moments, half of 62 measured slopes, all under 10 cm⁻¹ per GPa, were met within 0.4, and nine in ten within 1.1."}, "notes": ["A Grüneisen parameter is −d ln ν/d ln V, and a slope is that times the frequency over the bulk modulus, both at zero pressure and 0 K.", "A line whose frequency is imaginary or zero is given no shift.", "In our tests, two codes' Grüneisen parameters differed by up to 0.15 for lines above 170 cm⁻¹, and mostly by up to 0.4 for those from 90 to 150, and none under 90 was compared. For a line near 90 cm⁻¹ that pressure softens fast, they were −5.9 and −4.4.", "Polar modes are taken at their transverse frequencies.", "A negative frequency is an imaginary one.", "The remaining notes are on the crystal's structure and ground state.", "A measured crystal that otherwise matches it is reported with a distortion to a lower symmetry, which the calculated one lacks.", "The gap of a halide in r²SCAN is typically 25 to 35% too narrow, by our tests."], "caution": "Some of these results are doubtful; see the notes after them.", "structure": {"cell": {"a": 8.241}, "sites": [["Ca", "4a", 0, 0, 0], ["Ti", "4b", 0.5, 0.5, 0.5], ["F", "24e", 0.2731, 0, 0]], "relaxed_in": "r²SCAN", "starting_structure": "a measured one from the Crystallography Open Database"}, "values": {"highest_mode_slope_cm-1_per_GPa": 11.4, "highest_mode_gruneisen_parameter": 1.11, "least_gruneisen_parameter_of_modes_from_50_cm-1": -1.8, "modes": [{"frequency_cm-1": -16, "symmetry": "T1g", "allowed_in": "neither Raman nor infrared", "gruneisen_parameter": null, "slope_cm-1_per_GPa": null, "kinetic_energy_and_motion": "F 100%; turns TiF₆ groups"}, {"frequency_cm-1": 140, "symmetry": "T2u", "allowed_in": "neither Raman nor infrared", "gruneisen_parameter": -1.8, "slope_cm-1_per_GPa": -3.9, "kinetic_energy_and_motion": "F 100%; bends TiF₆ groups"}, {"frequency_cm-1": 199, "symmetry": "T1u", "allowed_in": "infrared", "gruneisen_parameter": 0.13, "slope_cm-1_per_GPa": 0.4, "kinetic_energy_and_motion": "F 49%, Ca 48%"}, {"frequency_cm-1": 267, "symmetry": "T2g", "allowed_in": "Raman", "gruneisen_parameter": -0.07, "slope_cm-1_per_GPa": -0.3, "kinetic_energy_and_motion": "F 100%; bends TiF₆ groups"}, {"frequency_cm-1": 333, "symmetry": "T1u", "allowed_in": "infrared", "gruneisen_parameter": 1.78, "slope_cm-1_per_GPa": 9.3, "kinetic_energy_and_motion": "F 37%, Ca 32%, Ti 31%; bends TiF₆ groups"}, {"frequency_cm-1": 490, "symmetry": "Eg", "allowed_in": "Raman", "gruneisen_parameter": 1.66, "slope_cm-1_per_GPa": 12.8, "kinetic_energy_and_motion": "F 100%; stretches Ti–F antisymmetrically"}, {"frequency_cm-1": 552, "symmetry": "T1u", "allowed_in": "infrared", "gruneisen_parameter": 1.22, "slope_cm-1_per_GPa": 10.5, "kinetic_energy_and_motion": "F 58%, Ti 42%; stretches Ti–F antisymmetrically"}, {"frequency_cm-1": 654, "symmetry": "A1g", "allowed_in": "Raman", "gruneisen_parameter": 1.11, "slope_cm-1_per_GPa": 11.4, "kinetic_energy_and_motion": "F 100%; stretches Ti–F symmetrically"}], "bulk_modulus_GPa": 64}, "measured": ["Measured: bulk modulus 29 GPa (powder, 295 K, high-pressure X-ray diffraction)."], "ground_state": {"method": "r²SCAN", "program": "dft", "energy_above_hull_meV_per_atom": 0, "magnetic_order": "none"}, "notes_on_the_results": {"notes": ["Those differ slightly, which adds to the error of any difference between the runs, and can by itself fail a check.", "The lowest frequency is too near zero to tell whether the crystal would distort, since for such a vibration a real one under 29 cm⁻¹ can't be told from an imaginary one.", "Its harmonic spectrum, by frozen waves, leaves it unsettled whether any mode is imaginary. The lowest came out at 15i cm⁻¹ at Γ.", "The remaining notes are on the crystal's structure and ground state.", "The crystal's relaxation began in space group R-3m with 8 atoms in the primitive cell, and ended within 0.03 Å of the higher symmetry of space group Fm-3m."]}, "run_times": {"this_property": ["r²SCAN relaxation in a fixed cell, 4 runs (8 atoms, 7×7×7 k-mesh): from 6 s to 9 s (both of those: 3 steps) on 16 vCPUs (AMD EPYC), summing to 28 s.", "r²SCAN relaxation in a fixed cell (8 atoms, 7×7×7 k-mesh, 2 steps): 7 s on 4 vCPUs (AMD EPYC).", "r²SCAN DFPT Γ-point phonons with their ground state, 2 runs (8 atoms, 4×4×4 k-mesh): 21 s each on 4 vCPUs (AMD EPYC).", "r²SCAN DFPT Γ-point phonons with their ground state (8 atoms, 4×4×4 k-mesh): 1.9 min on 4 vCPUs (AMD EPYC).", "Together these used 18 vCPU-minutes."]}}